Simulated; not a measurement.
{"formula": "Ni3OF5", "space_group": "P2/m", "property": "orbital make-up of the electronic states", "method": {"name": "r²SCAN+U (U = 2.4 eV on Ni), with Löwdin's projections of the states", "program": "our DFT code", "known_error": "In our tests on eleven compounds of Cr to Ni, VASP's U, which acts on other orbitals than our DFT code's, gave the d states 1 to 9 points more of the valence edge, in one made the lowest empty state another band's, and moved the d states' centre up by up to 0.4 eV and the anion's p down by up to 0.6 in the five where those were compared, while another choice of orbitals often changes a share by 10 to 60% of itself."}, "notes": ["Our DFT code projects the states on free atoms' orbitals, made orthogonal by Löwdin's method, and our own script averages over energy, so counts and shares are approximate.", "A shell's centre is the mean energy of the middle 80% of its filled states, over all its element's atoms, and its marks are the means around their 10% and 90% points. Its count includes its share of the bonds, so a formally empty shell has one too.", "What a shell has below the lowest energy that is counted, as in the 2s bands of N, O and F, is left out, so its count can be short.", "Energies are from the valence-band top, and states are counted down to −12 eV. A shell may have gaps between its marks, so its centre is a mean and needn't be a level. Weight in a distant band can pull a mark far out, and the centre too.", "The U lowers the filled states of the shell that it acts on and raises the empty ones, so these figures depend on its size.", "The shares of the highest filled and the lowest empty state are means over any states that are degenerate with them. Those within 0.3 eV can differ, since a flatter band nearby can outweigh that state.", "The rest of the states lies in shells that aren't named, such as most elements' outer s, or in no orbital, as between the atoms. Most metals' empty p shells aren't projected on, so their neighbours' counts and shares take in part of that weight.", "The remaining notes are on the crystal's structure and ground state.", "In our tests on five chlorides and bromides, the gap in r²SCAN with a U was up to 1.5 eV too narrow. We have tested no fluoride, whose gap may be several eV too narrow.", "r²SCAN+U can choose the wrong magnetic order, or give one to a crystal that really has none."], "values": {"filled_shells": {"Ni 3d": {"electrons_per_atom": 8.1, "centre_eV": -2.53, "lower_mark_eV": -5.6, "upper_mark_eV": -1.0}, "O 2p": {"electrons_per_atom": 4.8, "centre_eV": -3.16, "lower_mark_eV": -5.8, "upper_mark_eV": -0.7}, "F 2p": {"electrons_per_atom": 5.7, "centre_eV": -3.92, "lower_mark_eV": -6.0, "upper_mark_eV": -1.6}}, "shares_within_0.3_eV_of_the_valence_band_top_percent": {"O 2p": 45, "Ni 3d": 37, "F 2p": 17, "the rest": 1}, "shares_within_0.3_eV_of_the_conduction_band_bottom_percent": {"O 2p": 73, "Ni 3d": 21, "F 2p": 3, "the rest": 3}, "shares_of_the_highest_filled_state_percent": {"O 2p": 47, "Ni 3d": 36, "F 2p": 16, "the rest": 1}, "shares_of_the_lowest_empty_state_percent": {"O 2p": 68, "Ni 3d": 23, "F 2p": 5, "the rest": 4}, "other_spins_edge_below_the_valence_band_top_eV": 0.68, "other_spins_edge_above_the_conduction_band_bottom_eV": 3.38, "top_and_bottom_have_opposite_spins": true}, "structure": {"cell": {"a": 4.651, "b": 3.053, "c": 13.975, "beta": 91.11}, "sites": [["Ni", "1a", 0, 0, 0], ["Ni", "1h", 0.5, 0.5, 0.5], ["Ni", "2m", 0.0089, 0, 0.6692], ["Ni", "2n", 0.4853, 0.5, 0.8287], ["O", "2m", 0.2993, 0, 0.7671], ["F", "2m", 0.3005, 0, 0.1036], ["F", "2m", 0.3031, 0, 0.4321], ["F", "2n", 0.1941, 0.5, 0.5987], ["F", "2n", 0.2003, 0.5, 0.9353], ["F", "2n", 0.2013, 0.5, 0.2694]], "relaxed_in": "r²SCAN+U (U = 2.4 eV on Ni)", "starting_structure": "a calculated one from the Alexandria database"}, "ground_state": {"method": "r²SCAN+U", "program": "our DFT code", "energy_above_hull_meV_per_atom": 69, "magnetic_order": "ferrimagnetic"}, "run_times": {"this_property": ["Our DFT code, r²SCAN+U single point with density of states (18 atoms, 210 k-points, 864-point k-mesh for the density of states, spin-polarised): 62 s on 16 vCPUs (AMD EPYC)."]}}